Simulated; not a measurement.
{"formula": "Y4NiIr3", "space_group": "Pmmm", "property": "plasma frequency and Fermi velocity", "method": {"name": "r²SCAN", "program": "The DFT code and BoltzTraP2 26.3.1", "known_error": "In our tests on 28 metals, its plasma frequencies missed the measured ones by 13% in the median and were mostly too high, most of all in the magnets Fe and FeSn, at 1.7 and 2.6 times the measured."}, "notes": ["BoltzTraP2 interpolated the bands from 1508 irreducible k-points. The sums over the Fermi surface are at 300 K, without spin–orbit coupling. The plasma frequency is Drude's, unscreened. All electrons are taken to have one mean free path λ, which isn't calculated. Correlations that make electrons heavier are left out."], "values": {"plasma_frequency_eV": 4.83, "rms_fermi_velocity_1e5_m_per_s": 6.63, "resistivity_times_mean_free_path_1e-16_ohm_m2": 14.6, "lowest_plasma_frequency_eV": 4.09, "highest_plasma_frequency_eV": 5.31, "resistivity_times_mean_free_path_along_best_axis_1e-16_ohm_m2": 12.1, "resistivity_times_mean_free_path_along_worst_axis_1e-16_ohm_m2": 20.4}, "structure": {"cell": {"a": 3.349, "b": 4.859, "c": 9.715}, "sites": [["Y", "1a", 0, 0, 0], ["Y", "1c", 0, 0, 0.5], ["Y", "2r", 0, 0.5, 0.249], ["Ni", "1f", 0.5, 0.5, 0], ["Ir", "1h", 0.5, 0.5, 0.5], ["Ir", "2s", 0.5, 0, 0.2479]], "relaxed_in": "r²SCAN", "starting_structure": "a calculated one from the Alexandria database"}, "ground_state": {"method": "r²SCAN", "program": "dft", "energy_above_hull_meV_per_atom": 40, "magnetic_order": "none"}, "notes_on_the_results": {"notes": ["The plasma frequency is 5.31 eV along b, 5.01 along c and 4.09 along a, with a root mean square of 4.83. On their own k-mesh, these sums have 0.40 states per eV and atom at the Fermi level.", "The resistivity times λ is 12.1 × 10⁻¹⁶ Ω m² along b, 13.7 along c and 20.4 along a, with a harmonic mean of 14.6."]}, "run_times": {"this_property": ["r²SCAN single point with band energies (8 atoms, 288 k-points, bands at 92 k-points): 20 s on 4 vCPUs (AMD EPYC).", "r²SCAN single point with band energies, 7 runs (8 atoms, 288 k-points): from 10 s (bands at 225 k-points) to 16 s (bands at 754 k-points) on 16 vCPUs (AMD EPYC), summing to 94 s.", "BoltzTraP2, band interpolation and Boltzmann transport, 4 runs (8 atoms): from 7 s (9 bands, 92 irreducible k-points) to 17 s (10 bands, 1,508 irreducible k-points) on 4 vCPUs, summing to 40 s.", "Together these used 29 vCPU-minutes."]}}